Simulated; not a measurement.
{"formula": "Ag7PSe6", "space_group": "P2_13", "property": "electric field gradients and quadrupole couplings", "method": {"name": "r²SCAN", "program": "dft", "known_error": "In our tests on 74 crystals, 83 quadrupole couplings of various elements lay typically 10% from the measured ones, and within 25% four times in five, though small ones can be far off."}, "notes": ["The gradients are for atoms at rest. Vzz is the tensor's principal value of largest size. A site's number counts its element's sites in the structure's order.", "The remaining notes are on the crystal's structure and ground state.", "r²SCAN puts Cu's and Ag's filled d levels too high, so such a compound's gap is typically 0.6 to 1.1 eV too narrow, and can close."], "caution": "Some of these results are doubtful; see the notes after them.", "values": {"sites": {"Ag1": {"Vzz_1e21_V_per_m2": -14.3, "asymmetry": 0.0, "Vzz_axis": "along ⟨111⟩ (towards a neighbouring Se)"}, "Ag2": {"Vzz_1e21_V_per_m2": 6.86, "asymmetry": 0.58, "Vzz_axis": "along ⟨110⟩"}, "Ag3": {"Vzz_1e21_V_per_m2": -7.83, "asymmetry": 0.84, "Vzz_axis": "towards a neighbouring Se"}, "P": {"Vzz_1e21_V_per_m2": 0.79, "asymmetry": 0.0}, "Se1": {"Vzz_1e21_V_per_m2": 4.35, "asymmetry": 0.0}, "Se2": {"Vzz_1e21_V_per_m2": 4.48, "asymmetry": 0.0}, "Se3": {"Vzz_1e21_V_per_m2": 40.2, "asymmetry": 0.0}, "Se4": {"Vzz_1e21_V_per_m2": 42.7, "asymmetry": 0.14}}}, "structure": {"cell": {"a": 10.831}, "sites": [["Ag", "4a", 0.3432, 0.3432, 0.3432], ["Ag", "12b", 0.0166, 0.2797, 0.0111], ["Ag", "12b", 0.0707, 0.8916, 0.7261], ["P", "4a", 0.747, 0.747, 0.747], ["Se", "4a", 0.2096, 0.2096, 0.2096], ["Se", "4a", 0.4782, 0.4782, 0.4782], ["Se", "4a", 0.867, 0.867, 0.867], ["Se", "12b", 0.1306, 0.1206, 0.8585]], "relaxed_in": "r²SCAN", "starting_structure": "a measured one from the Crystallography Open Database"}, "ground_state": {"method": "r²SCAN", "program": "dft", "energy_above_hull_meV_per_atom": 0, "magnetic_order": "none"}, "notes_on_the_results": {"notes": ["By Löwdin's projections, Ag1's d orbitals hold 9.87 electrons, and dxy + dx²−y² − (dxz + dyz)/2 − dz² is +0.10, with z along the axis of Vzz; Ag2's d orbitals hold 9.89 electrons, and dxy + dx²−y² − (dxz + dyz)/2 − dz² is −0.02, with z along the axis of Vzz; Ag3's d orbitals hold 9.90 electrons, and dxy + dx²−y² − (dxz + dyz)/2 − dz² is +0.02, with z along the axis of Vzz. These counts move charge from anions to cations, so they compare only between sites with like neighbours, and to about 0.03 electron. A positive imbalance makes Vzz more positive, but uneven p orbitals, which aren't counted, often outweigh it.", "Where the asymmetry is near 1, Vzz's sign and axis say little."]}, "run_times": {"this_property": ["r²SCAN single point with electric field gradients (56 atoms, 32 k-points): 52 s on 16 vCPUs (Intel Xeon).", "r²SCAN single point (56 atoms, 32 k-points): 72 s on 16 vCPUs (AMD EPYC).", "Together these used 33 vCPU-minutes."]}}